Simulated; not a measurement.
{"formula": "Sr2(Se2O5)(SeO3)", "space_group": "P-1", "property": "electronic permittivity and Born charges", "method": {"name": "HSE06 perturbation theory, with the ions held, on the structure from r²SCAN", "program": "dft", "known_error": "In our tests of HSE06 on 19 crystals without moments, the electronic permittivity was typically 2% from the measured one, and at worst 35% too low."}, "notes": ["The indices and the reflectance, at normal incidence, hold well below the gap and above the vibrations, and the polarisability is by Clausius and Mossotti's relation. A single permittivity is a mean over directions, and the single index and the reflectance follow from the mean electronic permittivity. The principal indices are listed lowest first, and the birefringence is their spread.", "Tensors have x along a and y in the plane of a and b, and a Born tensor is that of the atom at its site's listed position, with a row for each direction of the field. An element's sites are numbered in the structure's order.", "The structure's stability wasn't tested in HSE06.", "The remaining notes are on the crystal's structure and ground state.", "The gap in r²SCAN is typically 20 to 30% too narrow, by our tests."], "structure": {"cell": {"a": 5.728, "b": 8.623, "c": 9.164, "alpha": 93.7, "beta": 96.01, "gamma": 99.6}, "sites": [["Sr", "2i", 0.198, 0.329, 0.0341], ["Sr", "2i", 0.26, 0.5448, 0.6506], ["Se", "2i", 0.2006, 0.1726, 0.4141], ["Se", "2i", 0.2916, 0.9415, 0.8188], ["Se", "2i", 0.3341, 0.6853, 0.2425], ["O", "2i", 0.0251, 0.9737, 0.694], ["O", "2i", 0.043, 0.3055, 0.4743], ["O", "2i", 0.0595, 0.5757, 0.1817], ["O", "2i", 0.2004, 0.7576, 0.8633], ["O", "2i", 0.2598, 0.0606, 0.9601], ["O", "2i", 0.3463, 0.259, 0.2833], ["O", "2i", 0.41, 0.6264, 0.4103], ["O", "2i", 0.4939, 0.417, 0.8565]], "relaxed_in": "r²SCAN", "starting_structure": "a guess, made by putting other elements into another crystal's structure, and relaxing or resizing it with learned potentials"}, "values": {"electronic_permittivity": 2.88, "refractive_index": 1.7, "principal_refractive_indices": [1.635, 1.666, 1.787], "birefringence": 0.152, "reflectance_below_the_gap": 0.067, "electronic_polarisability_Å3_per_formula_unit": 20.3, "electronic_permittivity_tensor": [[2.89, 0.11, 0.15], [0.11, 2.78, 0.17], [0.15, 0.17, 2.97]], "born_charges_e": [{"site": "Sr1", "mean": 2.61, "tensor": [[2.31, 0.05, -0.09], [0, 2.68, -0.06], [-0.2, 0.17, 2.86]]}, {"site": "Sr2", "mean": 2.56, "tensor": [[2.8, -0.04, -0.06], [-0.07, 2.59, 0.1], [-0.1, 0.15, 2.29]]}, {"site": "Se1", "mean": 2.7, "tensor": [[2.81, 1.15, -0.31], [0.47, 2.63, 0.49], [-0.11, 1.07, 2.67]]}, {"site": "Se2", "mean": 2.65, "tensor": [[2.39, -0.35, 1.05], [0.24, 2.6, 0.77], [0.79, 0.1, 2.95]]}, {"site": "Se3", "mean": 2.42, "tensor": [[2.71, 0.05, 0.3], [-0.02, 1.58, 0.11], [0.2, 0.01, 2.97]]}, {"site": "O1", "mean": -1.84, "tensor": [[-2.22, -0.45, -1.23], [-0.83, -1.24, -0.63], [-1.61, -0.29, -2.05]]}, {"site": "O2", "mean": -1.49, "tensor": [[-1.53, 0.51, 0.04], [0.62, -1.71, -0.3], [0.55, -0.85, -1.24]]}, {"site": "O3", "mean": -1.72, "tensor": [[-2.24, -0.81, -0.49], [-0.25, -1.44, -0.07], [-0.42, -0.29, -1.47]]}, {"site": "O4", "mean": -1.47, "tensor": [[-1.14, 0.2, 0.05], [-0.47, -2.11, 0.26], [0.22, 0.19, -1.16]]}, {"site": "O5", "mean": -1.52, "tensor": [[-0.95, -0.03, -0.26], [0.45, -1.73, -1.07], [0.4, -0.8, -1.88]]}, {"site": "O6", "mean": -1.57, "tensor": [[-1.72, -0.74, 0.86], [-0.26, -1.3, 0.38], [0.14, 0.34, -1.69]]}, {"site": "O7", "mean": -1.66, "tensor": [[-1.3, 0.05, -0.35], [0.03, -1.11, 0.02], [-0.42, 0.59, -2.57]]}, {"site": "O8", "mean": -1.68, "tensor": [[-1.92, 0.43, 0.49], [0.08, -1.42, 0], [0.57, -0.39, -1.69]]}]}, "ground_state": {"method": "r²SCAN", "program": "dft", "energy_above_hull_meV_per_atom": 3, "magnetic_order": "none"}, "run_times": {"this_property": ["HSE06 single point (26 atoms, 6 k-points): 13 s on 16 vCPUs (AMD EPYC).", "HSE06 DFPT permittivity and Born charges with their ground state (26 atoms, 6 k-points, further k-points of its own for the field's response): 89 s on 16 vCPUs (AMD EPYC).", "Together these used 27 vCPU-minutes."]}}